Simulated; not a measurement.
{"formula": "C10H12N2O11S2U", "space_group": "P-1", "property": "electric field gradients and quadrupole couplings", "method": {"name": "r²SCAN+rVV10", "program": "dft", "known_error": "In our tests on 74 crystals, 83 quadrupole couplings of various elements lay typically 10% from the measured ones, and within 25% four times in five, though small ones can be far off."}, "notes": ["The gradients are for atoms at rest. Vzz is the tensor's principal value of largest size. A coupling is the size of eQVzz/h, for the isotope's tabulated quadrupole moment Q (Stone, IAEA, INDC(NDS)-0833, 2021). A site's number counts its element's sites in the structure's order. The gradients are calculated with harder PAW data than usual, which can change the gradients at elements other than U by about a tenth.", "Spin–orbit coupling is left out, which can move the gradients at and beside U. In our tests it moved some heavy elements' by next to nothing, and Bi's in Bi₂Se₃ by over half.", "Our tests had no ²H, and no ¹⁴N in a molecule. Where water or a CH₃, NH₃ or NH₄ group turns, a measured coupling is an average, and can be far smaller.", "The remaining notes are on the crystal's structure and ground state.", "The gap in r²SCAN+rVV10 is typically 20 to 30% too narrow, by our tests.", "With spin–orbit coupling a gap in r²SCAN+rVV10 is usually too narrow, so it needn't be nearer the real one than the gap without."], "caution": "Some of these results are doubtful; see the notes after them.", "values": {"sites": {"N1": {"Vzz_1e21_V_per_m2": -2.6, "asymmetry": 0.62, "isotope": "14N", "quadrupole_coupling_size_MHz": 1.28, "highest_NQR_line_MHz": 1.16}, "N2": {"Vzz_1e21_V_per_m2": 1.62, "asymmetry": 0.17, "isotope": "14N", "quadrupole_coupling_size_MHz": 0.8, "highest_NQR_line_MHz": 0.634}, "H1": {"Vzz_1e21_V_per_m2": 3.35, "asymmetry": 0.12, "isotope": "2H", "quadrupole_coupling_size_MHz": 0.232, "highest_NQR_line_MHz": 0.181}, "H2": {"Vzz_1e21_V_per_m2": 2.66, "asymmetry": 0.08, "isotope": "2H", "quadrupole_coupling_size_MHz": 0.184, "highest_NQR_line_MHz": 0.141}, "H3": {"Vzz_1e21_V_per_m2": 1.35, "asymmetry": 0.29, "isotope": "2H", "quadrupole_coupling_size_MHz": 0.093, "highest_NQR_line_MHz": 0.077}, "H4": {"Vzz_1e21_V_per_m2": 2.54, "asymmetry": 0.07, "isotope": "2H", "quadrupole_coupling_size_MHz": 0.176, "highest_NQR_line_MHz": 0.135}, "H5": {"Vzz_1e21_V_per_m2": 3.34, "asymmetry": 0.12, "isotope": "2H", "quadrupole_coupling_size_MHz": 0.231, "highest_NQR_line_MHz": 0.18}, "H6": {"Vzz_1e21_V_per_m2": 2.7, "asymmetry": 0.07, "isotope": "2H", "quadrupole_coupling_size_MHz": 0.186, "highest_NQR_line_MHz": 0.143}, "H7": {"Vzz_1e21_V_per_m2": 2.88, "asymmetry": 0.14, "isotope": "2H", "quadrupole_coupling_size_MHz": 0.199, "highest_NQR_line_MHz": 0.157}, "H8": {"Vzz_1e21_V_per_m2": 2.57, "asymmetry": 0.11, "isotope": "2H", "quadrupole_coupling_size_MHz": 0.177, "highest_NQR_line_MHz": 0.138}, "H9": {"Vzz_1e21_V_per_m2": 2.53, "asymmetry": 0.09, "isotope": "2H", "quadrupole_coupling_size_MHz": 0.175, "highest_NQR_line_MHz": 0.135}, "H10": {"Vzz_1e21_V_per_m2": 2.59, "asymmetry": 0.07, "isotope": "2H", "quadrupole_coupling_size_MHz": 0.179, "highest_NQR_line_MHz": 0.138}, "H11": {"Vzz_1e21_V_per_m2": 2.72, "asymmetry": 0.07, "isotope": "2H", "quadrupole_coupling_size_MHz": 0.188, "highest_NQR_line_MHz": 0.144}, "H12": {"Vzz_1e21_V_per_m2": 2.63, "asymmetry": 0.09, "isotope": "2H", "quadrupole_coupling_size_MHz": 0.182, "highest_NQR_line_MHz": 0.141}, "U": {"Vzz_1e21_V_per_m2": 96.5, "asymmetry": 0.0, "Vzz_axis": "towards a neighbouring O"}, "C1": {"Vzz_1e21_V_per_m2": 3.97, "asymmetry": 0.24}, "C2": {"Vzz_1e21_V_per_m2": -4.04, "asymmetry": 0.94}, "C3": {"Vzz_1e21_V_per_m2": 4.41, "asymmetry": 0.23}, "C4": {"Vzz_1e21_V_per_m2": 4.14, "asymmetry": 0.32}, "C5": {"Vzz_1e21_V_per_m2": 3.78, "asymmetry": 0.14}, "C6": {"Vzz_1e21_V_per_m2": 3.77, "asymmetry": 0.99}, "C7": {"Vzz_1e21_V_per_m2": 4.14, "asymmetry": 0.97}, "C8": {"Vzz_1e21_V_per_m2": 3.88, "asymmetry": 0.21}, "C9": {"Vzz_1e21_V_per_m2": 3.85, "asymmetry": 0.2}, "C10": {"Vzz_1e21_V_per_m2": -3.89, "asymmetry": 0.94}, "O1": {"Vzz_1e21_V_per_m2": 13.8, "asymmetry": 0.07, "isotope": "17O", "quadrupole_coupling_size_MHz": 8.52, "highest_NQR_line_MHz": 2.55}, "O2": {"Vzz_1e21_V_per_m2": -12.3, "asymmetry": 0.82, "isotope": "17O", "quadrupole_coupling_size_MHz": 7.64, "highest_NQR_line_MHz": 2.08}, "O3": {"Vzz_1e21_V_per_m2": 12.3, "asymmetry": 0.01, "isotope": "17O", "quadrupole_coupling_size_MHz": 7.62, "highest_NQR_line_MHz": 2.29}, "O4": {"Vzz_1e21_V_per_m2": 12.4, "asymmetry": 0.39, "isotope": "17O", "quadrupole_coupling_size_MHz": 7.68, "highest_NQR_line_MHz": 2.24}, "O5": {"Vzz_1e21_V_per_m2": 13.7, "asymmetry": 0.09, "isotope": "17O", "quadrupole_coupling_size_MHz": 8.51, "highest_NQR_line_MHz": 2.55}, "O6": {"Vzz_1e21_V_per_m2": 0.73, "asymmetry": 0.7, "isotope": "17O", "quadrupole_coupling_size_MHz": 0.453, "highest_NQR_line_MHz": 0.126}, "O7": {"Vzz_1e21_V_per_m2": 0.79, "asymmetry": 0.6, "isotope": "17O", "quadrupole_coupling_size_MHz": 0.492, "highest_NQR_line_MHz": 0.139}, "O8": {"Vzz_1e21_V_per_m2": 13.8, "asymmetry": 0.14, "isotope": "17O", "quadrupole_coupling_size_MHz": 8.55, "highest_NQR_line_MHz": 2.55}, "O9": {"Vzz_1e21_V_per_m2": 12.3, "asymmetry": 0.23, "isotope": "17O", "quadrupole_coupling_size_MHz": 7.59, "highest_NQR_line_MHz": 2.26}, "O10": {"Vzz_1e21_V_per_m2": 12.2, "asymmetry": 0.23, "isotope": "17O", "quadrupole_coupling_size_MHz": 7.53, "highest_NQR_line_MHz": 2.24}, "O11": {"Vzz_1e21_V_per_m2": 12.3, "asymmetry": 0.35, "isotope": "17O", "quadrupole_coupling_size_MHz": 7.61, "highest_NQR_line_MHz": 2.23}, "S1": {"Vzz_1e21_V_per_m2": -2.99, "asymmetry": 0.17, "isotope": "33S", "quadrupole_coupling_size_MHz": 5.01, "highest_NQR_line_MHz": 2.52}, "S2": {"Vzz_1e21_V_per_m2": -3.67, "asymmetry": 0.96, "isotope": "33S", "quadrupole_coupling_size_MHz": 6.15, "highest_NQR_line_MHz": 3.52}}}, "structure": {"cell": {"a": 6.93, "b": 7.541, "c": 15.882, "alpha": 78.73, "beta": 80.27, "gamma": 80.47}, "sites": [["N", "2i", 0.0329, 0.2194, 0.4827], ["N", "2i", 0.2155, 0.5615, 0.1058], ["H", "2i", 0.0071, 0.1292, 0.3011], ["H", "2i", 0.049, 0.5385, 0.8813], ["H", "2i", 0.0694, 0.1762, 0.4206], ["H", "2i", 0.1518, 0.4725, 0.7305], ["H", "2i", 0.2321, 0.1462, 0.2991], ["H", "2i", 0.248, 0.2344, 0.6529], ["H", "2i", 0.2489, 0.5333, 0.0441], ["H", "2i", 0.2605, 0.7117, 0.5353], ["H", "2i", 0.3234, 0.1521, 0.5037], ["H", "2i", 0.3607, 0.617, 0.3888], ["H", "2i", 0.3988, 0.7452, 0.2432], ["H", "2i", 0.4785, 0.6658, 0.0948], ["U", "2i", 0.3293, 0.8863, 0.8646], ["C", "2i", 0.0115, 0.439, 0.7664], ["C", "2i", 0.0421, 0.5215, 0.1511], ["C", "2i", 0.0635, 0.6853, 0.3566], ["C", "2i", 0.117, 0.6412, 0.2686], ["C", "2i", 0.1322, 0.2528, 0.6128], ["C", "2i", 0.1563, 0.719, 0.4905], ["C", "2i", 0.1765, 0.2046, 0.5316], ["C", "2i", 0.209, 0.6699, 0.4099], ["C", "2i", 0.2961, 0.6808, 0.2192], ["C", "2i", 0.3425, 0.6398, 0.1368], ["O", "2i", 0.0157, 0.0632, 0.1076], ["O", "2i", 0.1167, 0.0985, 0.3354], ["O", "2i", 0.1696, 0.2968, 0.0007], ["O", "2i", 0.2149, 0.816, 0.7406], ["O", "2i", 0.2811, 0.9734, 1.0001], ["O", "2i", 0.329, 0.1149, 0.8083], ["O", "2i", 0.3297, 0.6568, 0.9221], ["O", "2i", 0.3431, 0.1112, 0.1151], ["O", "2i", 0.4133, 0.5788, 0.6666], ["O", "2i", 0.4448, 0.8959, 0.6081], ["O", "2i", 0.4464, 0.2393, 0.2523], ["S", "2i", 0.2011, 0.1181, 0.0537], ["S", "2i", 0.4097, 0.7604, 0.6856]], "relaxed_in": "r²SCAN+rVV10", "starting_structure": "a measured one from the Crystallography Open Database"}, "ground_state": {"method": "r²SCAN+rVV10", "program": "dft", "energy_above_hull_meV_per_atom": 155, "magnetic_order": "none"}, "notes_on_the_results": {"notes": ["Where the asymmetry is near 1, Vzz's sign and axis say little.", "The remaining notes are on the crystal's structure and ground state.", "The ground state's band edges weren't searched for again with spin–orbit coupling, so its gap with that may be too wide."]}, "run_times": {"this_property": ["r²SCAN+rVV10 single point with electric field gradients (76 atoms, 50 k-points, 800 eV cutoff): 4.2 min on 16 vCPUs (AMD EPYC)."]}}